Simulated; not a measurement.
{"title": "As in place of Si, by its depth in Si(001)-2×1, calculated in a cell of four dimers", "sort": "surface segregation", "process": "epitaxy on Si from the vapour, or its doping, pretreatment or contamination", "equation": "As (deep) + Si (shallow) → As (shallow) + Si (deep)", "surface": "Si(001)-2×1, calculated in a cell of four dimers: rows of dimers, four to a cell. It is clean.", "series": [{"series": "surface segregation, as the face changes (dopant: As; crystal: Si; cover: none)", "what_changes": "the face", "here": "(001)-2×1 in a cell of four dimers"}, {"series": "surface segregation, as the dopant changes (crystal: Si; face: (001)-2×1 in a cell of four dimers; cover: none)", "what_changes": "the dopant", "here": "As"}], "method": {"slab": "The slab has 14 atomic layers, and was built at the bulk's r²SCAN+rVV10 lattice constants. Its lowest two layers are held, as is the underside's ending of H. The top's reconstruction and cover were chosen, and weren't tested against others. The dopant was relaxed from the lattice's sites. No other form, such as an interstitial, was searched for. For this record DFT relaxed all but the 32 held atoms of the slab's 128 (Si₁₁₁AsH₁₆), in a periodic cell of 10.87 by 10.87 Å at 90° (1.18 nm²) that is 32.5 Å high. Any DFT that went into making the slab beforehand, as for its lattice constants, was done in our DFT code, another plane-wave PAW code.", "dft": "Plane-wave PAW DFT in VASP 6.6.1, with a cutoff of 500 eV, a 2×2 mesh of k-points shifted from Γ by 0.5 and 0.5 of a step, Gaussian smearing of 0.02 eV and a dipole correction. The PAW datasets are VASP's As_d, H_GW and Si, whose projectors are applied in real space on slabs. Structures were converged on r²SCAN+rVV10's own forces, to 0.03 eV/Å unless a doubt says otherwise, by our optimiser, in which a learned potential only chooses the next point. Each energy is then a single point from a fresh start, with its total moment held at a whole number. Where a closed shell on a slab had orbitals that polarise easily, or a narrow gap, a start with opposed moments was tried too, and a triplet if that won, if the gap was narrow or, in r²SCAN+rVV10, if one atom had filled and empty levels close together. A molecule with a small gap was tried at other total moments. Other methods began from r²SCAN+rVV10's moments, and on a slab kept an open shell's total. The lowest state is given, and that search can miss a lower one. The values in HSE06-D3(BJ), rev-vdW-DF2 and RPBE are such single points on r²SCAN+rVV10's structures, and not those methods' own minima or saddles. RPBE has no dispersion term, so can put a state that dispersion binds, as it does a large adsorbed molecule, far too high. Short launches in RPBE start each run, seed its spins, and print the charges of r²SCAN+rVV10's orbitals, which they then hold still. Their energies and forces, of which VASP can warn, aren't used.", "search": "Each slab was relaxed by DFT from the built lattice, with no search for rebuilt forms, so a lower form may exist."}, "known_errors": ["This sort of step missed our check against measurements. Against 6 measured segregation enthalpies on Si(001) and Ge(001), r²SCAN+rVV10 was off by 0.29 eV on average (53% of their mean size), and too low in 4. On the same structures the error was 0.30 eV (53%) in HSE06-D3(BJ), 0.26 eV (47%) in rev-vdW-DF2, 0.28 eV (51%) in RPBE. Of 9 differences over 0.3 eV between those cases, r²SCAN+rVV10 had the right sign in 8, and was off by 0.39 eV (72%) on average. The references are all one laboratory's, from growth that may not have reached equilibrium, and no compound was checked. These checks, and any counts of repeated searches, are from calculations in our DFT code, another code. On our DFT code's structures for 81 cases, VASP's barriers and energies differed from that code's by a mean 0.016 eV in r²SCAN+rVV10 (1.4% of their mean size), by 0.009 eV or less in HSE06-D3(BJ) and RPBE (under 1%), and by 0.031 eV in rev-vdW-DF2 (3%). In the 38 quickest of 64 cases that were repeated whole, r²SCAN+rVV10's values differed by a median 0.013 eV (1%). But three of those searches ended with another path or site, and had values up to fourfold, or 1.5 eV, apart.", "In our DFT code, a finer k-mesh moved barriers and reaction energies by under 0.01 eV on average (under 1%), and by 0.17 eV at most.", "Segregation energies can depend more on the k-mesh than that average, where the dopant gives a carrier. A dopant can also give its carrier to the surface's own states, and its energy then needn't have levelled off by the deep reference's layer. Those tests were in our DFT code.", "Energies are electronic ones, extrapolated to no smearing, with no zero-point, thermal or entropy terms and no spin–orbit coupling. They hold for this slab and coverage, and the slab's size wasn't varied for this case."], "doubts": ["Some of these results are doubtful; see the notes after them."], "values": [{"quantity": "segregation energy to the top atomic layer", "definition": "The neutral slab's energy with the As atom there, less that with it in the ninth atomic layer, so it's negative where the shallower site is favoured. There is one As atom to 118 Å² of the face, so neither state is the dilute bulk's. A state whose carrier was spread out was also relaxed from the structure and moments of one in which it's trapped.", "eV": {"r²SCAN+rVV10": -1.51, "HSE06-D3(BJ)": null, "rev-vdW-DF2": -1.32, "RPBE": -1.36}, "agreement": "The slab's 2 methods with dispersion agree on the sign, and span 0.19 eV, or 13% of r²SCAN+rVV10's value. RPBE, without dispersion, has the same sign as r²SCAN+rVV10."}, {"quantity": "segregation energy to the second atomic layer", "definition": "As for the value before, at this site.", "eV": {"r²SCAN+rVV10": -0.5, "HSE06-D3(BJ)": null, "rev-vdW-DF2": -0.45, "RPBE": -0.46}, "agreement": "The slab's 2 methods with dispersion agree on the sign, and span 0.05 eV, or 10% of r²SCAN+rVV10's value. RPBE, without dispersion, has the same sign as r²SCAN+rVV10."}, {"quantity": "segregation energy to the third atomic layer (between the dimer rows)", "definition": "As for the value before, at this site.", "eV": {"r²SCAN+rVV10": -0.24, "HSE06-D3(BJ)": null, "rev-vdW-DF2": -0.21, "RPBE": -0.23}, "agreement": "The slab's 2 methods with dispersion agree on the sign, and span 0.03 eV, or 12% of r²SCAN+rVV10's value. RPBE, without dispersion, has the same sign as r²SCAN+rVV10."}, {"quantity": "segregation energy to the third atomic layer (under a dimer row)", "definition": "As for the value before, at this site.", "eV": {"r²SCAN+rVV10": -0.47, "HSE06-D3(BJ)": null, "rev-vdW-DF2": -0.39, "RPBE": -0.39}, "agreement": "The slab's 2 methods with dispersion agree on the sign, and span 0.08 eV, or 17% of r²SCAN+rVV10's value. RPBE, without dispersion, has the same sign as r²SCAN+rVV10."}, {"quantity": "segregation energy to the fourth atomic layer (between the dimer rows)", "definition": "As for the value before, at this site.", "eV": {"r²SCAN+rVV10": -0.26, "HSE06-D3(BJ)": null, "rev-vdW-DF2": -0.22, "RPBE": -0.24}, "agreement": "The slab's 2 methods with dispersion agree on the sign, and span 0.04 eV, or 15% of r²SCAN+rVV10's value. RPBE, without dispersion, has the same sign as r²SCAN+rVV10."}, {"quantity": "segregation energy to the fourth atomic layer (under a dimer row)", "definition": "As for the value before, at this site.", "eV": {"r²SCAN+rVV10": -0.57, "HSE06-D3(BJ)": null, "rev-vdW-DF2": -0.46, "RPBE": -0.46}, "agreement": "The slab's 2 methods with dispersion agree on the sign, and span 0.11 eV, or 19% of r²SCAN+rVV10's value. RPBE, without dispersion, has the same sign as r²SCAN+rVV10."}, {"quantity": "segregation energy to the sixth atomic layer", "definition": "As for the value before, at this site.", "eV": {"r²SCAN+rVV10": -0.2, "HSE06-D3(BJ)": null, "rev-vdW-DF2": -0.15, "RPBE": -0.15}, "agreement": "The slab's 2 methods with dispersion agree on the sign, and span 0.05 eV, or 25% of r²SCAN+rVV10's value. RPBE, without dispersion, has the same sign as r²SCAN+rVV10."}], "notes": ["HSE06-D3(BJ) gave no energy for the state “As in the ninth atomic layer”. Its calculation crashed, or ran out of time or memory.", "HSE06-D3(BJ)'s values, and any that build on them, are less sure for the state “As in the second atomic layer”, the state “As in the third atomic layer (between the dimer rows)”, the state “As in the third atomic layer (under a dimer row)”, the state “As in the fourth atomic layer (between the dimer rows)”, the state “As in the fourth atomic layer (under a dimer row)” and the state “As in the sixth atomic layer”, where r²SCAN+rVV10's gap is under 0.3 eV, since exact exchange on so few k-points can open a false gap.", "HSE06-D3(BJ)'s exact exchange is on VASP's coarser grid (PRECFOCK = Fast). "], "states": {"about": "All of these are r²SCAN+rVV10's, unless a key names another method. An atom's number is its place in the cell, and a bonded neighbour is any atom within about 1.3 times the sum of the covalent radii, which at a saddle can be a mere contact. An atom's moment is that within its Voronoi cell. A slab's gap and edges are those of the whole thin slab at its k-points, surface states and underside included, so they aren't the material's own. Those points omit Γ, so they can overstate even the slab's gap, and serve only to compare states. The dipole is the whole cell's, and is positive where its positive end is on top. Bader's charges are left out where their basins were doubtful, and on a slab with covalent bonds between like atoms, where their signs can mislead. Hirshfeld's are on another scale, and are usually several times smaller. ", "each": [{"state": "As in the top atomic layer", "formula": "Si₁₁₁AsH₁₆", "forms_relaxed_by_dft": 2, "bonded_neighbours_Å": {"As6": "Si8 2.42, Si13 2.43, Si12 2.43"}, "hirshfeld_charges_e": {"As6": -0.05}, "moments_muB": {"cell": 1.0, "Si8": 0.62}, "gap_eV": {"r²SCAN+rVV10": 0.58, "HSE06-D3(BJ)": 0.92}, "band_edges_from_the_vacuum_eV": {"r²SCAN+rVV10": {"highest_filled": -5.29, "lowest_empty": -4.71}, "HSE06-D3(BJ)": {"highest_filled": -5.44, "lowest_empty": -4.52}}, "dipole_e_Å": -0.17, "positions_Å": "As6 5.82 5.82 24.67; Si8 7.52 7.52 24.38; Si12 6.90 4.17 23.26; Si13 4.17 6.90 23.26"}, {"state": "As in the second atomic layer", "formula": "Si₁₁₁AsH₁₆", "forms_relaxed_by_dft": 5, "bonded_neighbours_Å": {"As12": "Si6 2.38, Si22 2.41, Si20 2.45, Si4 2.50"}, "hirshfeld_charges_e": {"As12": 0.01}, "moments_muB": {"cell": 1.0, "Si5": 0.46}, "gap_eV": {"r²SCAN+rVV10": 0.11, "HSE06-D3(BJ)": 0.26}, "band_edges_from_the_vacuum_eV": {"r²SCAN+rVV10": {"highest_filled": -4.91, "lowest_empty": -4.8}, "HSE06-D3(BJ)": {"highest_filled": -4.91, "lowest_empty": -4.64}}, "dipole_e_Å": -0.22, "positions_Å": "Si4 8.61 3.18 24.80; Si6 6.11 6.24 23.95; As12 6.93 4.13 23.23; Si20 5.39 2.69 21.98; Si22 8.23 5.48 21.70"}, {"state": "As in the third atomic layer (between the dimer rows)", "formula": "Si₁₁₁AsH₁₆", "forms_relaxed_by_dft": 2, "bonded_neighbours_Å": {"As20": "Si27 2.44, Si26 2.44, Si12 2.45, Si9 2.45"}, "hirshfeld_charges_e": {"As20": 0.04}, "moments_muB": {"cell": 1.0, "Si1": 0.19, "Si2": 0.19, "Si6": 0.19, "Si5": 0.19}, "gap_eV": {"r²SCAN+rVV10": 0.03, "HSE06-D3(BJ)": 0.08}, "dipole_e_Å": -0.29, "positions_Å": "Si9 3.86 1.31 23.30; Si12 7.01 4.13 23.30; As20 5.43 2.72 22.06; Si26 6.82 1.31 20.62; Si27 4.05 4.13 20.62"}, {"state": "As in the third atomic layer (under a dimer row)", "formula": "Si₁₁₁AsH₁₆", "forms_relaxed_by_dft": 2, "bonded_neighbours_Å": {"As22": "Si30 2.38, Si28 2.38, Si14 2.42, Si12 2.42"}, "hirshfeld_charges_e": {"As22": 0.03}, "moments_muB": {"cell": 1.0, "Si8": 0.27, "Si4": 0.26, "Si7": 0.14, "Si3": 0.13}, "gap_eV": {"r²SCAN+rVV10": 0.04, "HSE06-D3(BJ)": 0.11}, "band_edges_from_the_vacuum_eV": {"HSE06-D3(BJ)": {"highest_filled": -4.73, "lowest_empty": -4.62}}, "dipole_e_Å": -0.26, "positions_Å": "Si12 6.82 4.22 23.30; Si14 9.49 6.66 23.30; As22 8.15 5.44 21.68; Si28 9.57 4.04 20.38; Si30 6.74 6.83 20.38"}, {"state": "As in the fourth atomic layer (between the dimer rows)", "formula": "Si₁₁₁AsH₁₆", "forms_relaxed_by_dft": 2, "bonded_neighbours_Å": {"As27": "Si38 2.44, Si35 2.45, Si20 2.45, Si21 2.45"}, "hirshfeld_charges_e": {"As27": 0.04}, "moments_muB": {"cell": 1.0, "Si6": 0.21, "Si2": 0.19, "Si5": 0.19, "Si1": 0.18}, "gap_eV": {"r²SCAN+rVV10": 0.0, "HSE06-D3(BJ)": 0.03}, "dipole_e_Å": -0.36, "positions_Å": "Si20 5.47 2.68 22.10; Si21 2.68 5.47 22.10; As27 4.09 4.09 20.66; Si35 2.73 2.73 19.15; Si38 5.45 5.45 19.15"}, {"state": "As in the fourth atomic layer (under a dimer row)", "formula": "Si₁₁₁AsH₁₆", "forms_relaxed_by_dft": 2, "bonded_neighbours_Å": {"As30": "Si40 2.39, Si38 2.39, Si24 2.42, Si22 2.42"}, "hirshfeld_charges_e": {"As30": 0.01}, "moments_muB": {"cell": 1.0, "Si6": 0.36, "Si2": 0.15, "Si5": 0.15, "Si1": 0.12}, "gap_eV": {"r²SCAN+rVV10": 0.04, "HSE06-D3(BJ)": 0.14}, "band_edges_from_the_vacuum_eV": {"HSE06-D3(BJ)": {"highest_filled": -4.79, "lowest_empty": -4.65}}, "dipole_e_Å": -0.31, "positions_Å": "Si22 8.20 5.39 21.83; Si24 5.39 8.21 21.83; As30 6.81 6.81 20.45; Si38 5.39 5.39 19.16; Si40 8.23 8.23 19.16"}, {"state": "As in the sixth atomic layer", "formula": "Si₁₁₁AsH₁₆", "forms_relaxed_by_dft": 2, "bonded_neighbours_Å": {"As44": "Si52 2.40, Si38 2.42, Si36 2.42, Si54 2.43"}, "hirshfeld_charges_e": {"As44": 0.03}, "moments_muB": {"cell": 1.0, "Si6": 0.19, "Si1": 0.18, "Si5": 0.18, "Si2": 0.17}, "gap_eV": {"r²SCAN+rVV10": 0.0, "HSE06-D3(BJ)": 0.03}, "dipole_e_Å": -0.52, "positions_Å": "Si36 8.14 2.63 19.23; Si38 5.38 5.45 19.23; As44 6.76 4.04 17.83; Si52 5.40 2.68 16.40; Si54 8.19 5.47 16.47"}, {"state": "As in the ninth atomic layer", "formula": "Si₁₁₁AsH₁₆", "forms_relaxed_by_dft": 3, "bonded_neighbours_Å": {"As70": "Si59 2.42, Si76 2.42, Si77 2.42, Si62 2.43"}, "hirshfeld_charges_e": {"As70": 0.03}, "moments_muB": {"cell": 1.0, "Si6": 0.12, "Si1": 0.11, "Si5": 0.11, "Si2": 0.11}, "gap_eV": {"r²SCAN+rVV10": 0.0}, "dipole_e_Å": -0.6, "positions_Å": "Si59 4.04 4.04 15.13; Si62 6.83 6.83 15.18; As70 5.44 5.44 13.75; Si76 6.84 4.04 12.37; Si77 4.04 6.84 12.37"}]}, "notes_on_the_results": {"doubts": ["In the deep reference the dopant's carrier is spread out, while with the dopant in some shallower sites it's trapped on one other atom. Those values include that trapping, which a hybrid tends to favour.", "In the state “As in the third atomic layer (between the dimer rows)”, the state “As in the third atomic layer (under a dimer row)”, the state “As in the fourth atomic layer (between the dimer rows)”, the state “As in the fourth atomic layer (under a dimer row)”, the state “As in the sixth atomic layer” and the state “As in the ninth atomic layer” the slab has no gap over its k-points, as where a carrier spreads through it, so its total moment is only the one that was imposed. "]}, "run_times": ["r²SCAN+rVV10 relaxation in VASP, with the learned potential PET-MAD choosing the steps, 21 runs (128 atoms): 1,987 to 18,730 s each on 32 vCPUs (AMD EPYC, Intel Xeon).", "r²SCAN+rVV10 single point in VASP, after a rough start in RPBE, 20 runs (128 atoms): 1,159 to 6,870 s each on 32 vCPUs (AMD EPYC, Intel Xeon).", "rev-vdW-DF2 single point in VASP, after a rough start in RPBE, 8 runs (128 atoms): 785 to 3,378 s each on 32 vCPUs (AMD EPYC, Intel Xeon).", "RPBE single point in VASP, after a rough start in RPBE, 8 runs (128 atoms): 404 to 1,656 s each on 32 vCPUs (AMD EPYC, Intel Xeon).", "HSE06-D3(BJ) single point in VASP, after a rough start in RPBE, 7 runs (128 atoms): 7,345 to 26,608 s each on 32 vCPUs (AMD EPYC, Intel Xeon).", "a single point in VASP, with no result as it passed its time limit, 2 runs: 54,004 s each on 32 vCPUs (Intel Xeon)."]}